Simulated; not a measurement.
{"formula": "TiV5Sn2", "space_group": "P-4m2", "property": "electric field gradients and quadrupole couplings", "method": {"name": "r²SCAN", "program": "dft", "known_error": "In our tests on 74 crystals, none a known magnet or with a U, 83 quadrupole couplings lay typically 10% from the measured ones, but small ones can be far off, and in four salts with nearly degenerate d orbitals Fe's Mössbauer splittings were mostly 1.6 to 3 times too large."}, "notes": ["The gradients are for atoms at rest. Vzz is the tensor's principal value of largest size. A coupling is the size of eQVzz/h, for the isotope's tabulated quadrupole moment Q (Stone, IAEA, INDC(NDS)-0833, 2021). A site's number counts its element's sites in the structure's order.", "Spin–orbit coupling is left out, which can move the gradients at and beside Sn. In our tests it moved some heavy elements' by next to nothing, and Bi's in Bi₂Se₃ by over half.", "The remaining notes are on the crystal's structure and ground state.", "r²SCAN can give a metal moments that are too large, or that the real one lacks, and can choose the wrong order.", "r²SCAN's large moments on V made several metals' volumes over 5% too large in our tests."], "caution": "Some of these results are doubtful; see the notes after them.", "values": {"sites": {"Ti": {"Vzz_1e21_V_per_m2": -1.67, "asymmetry": 0.81, "isotope": "49Ti", "quadrupole_coupling_size_MHz": 9.97, "highest_NQR_line_MHz": 1.99}, "V1": {"Vzz_1e21_V_per_m2": -2.15, "asymmetry": 0.48, "Vzz_axis": "at 37° to its shortest bond (to Ti)", "isotope": "51V", "quadrupole_coupling_size_MHz": 2.71, "highest_NQR_line_MHz": 0.566}, "V2": {"Vzz_1e21_V_per_m2": -2.65, "asymmetry": 0.39, "isotope": "51V", "quadrupole_coupling_size_MHz": 3.33, "highest_NQR_line_MHz": 0.702}, "Sn": {"Vzz_1e21_V_per_m2": -2.97, "asymmetry": 0.73}}}, "structure": {"cell": {"a": 5.061, "c": 5.077}, "sites": [["Ti", "1a", 0, 0, 0], ["V", "1d", 0, 0, 0.5], ["V", "4k", 0.2472, 0.5, 0.2482], ["Sn", "2g", 0, 0.5, 0.7454]], "relaxed_in": "r²SCAN", "starting_structure": "a calculated one from the Open Quantum Materials Database"}, "ground_state": {"method": "r²SCAN", "program": "dft", "energy_above_hull_meV_per_atom": 67, "magnetic_order": "ferrimagnetic", "kind_of_order_is_decided_in_this_method": false}, "notes_on_the_results": {"notes": ["By Löwdin's projections, V1's d orbitals hold 4.00 electrons, and dxy + dx²−y² − (dxz + dyz)/2 − dz² is −0.23, with z along the axis of Vzz; V2's d orbitals hold 3.97 electrons, and dxy + dx²−y² − (dxz + dyz)/2 − dz² is −0.24, with z along the axis of Vzz. These counts move charge from anions to cations, so they compare only between sites with like neighbours, and to about 0.03 electron. A positive imbalance makes Vzz more positive, but uneven p orbitals, which aren't counted, often outweigh it.", "At Ti and Sn, a coarser mesh of k-points may change the gradient by up to a quarter, or by 0.04 × 10²¹ V/m² where it is small.", "The gradients are those of the magnetic state, whose order, uneven filling of the orbitals or slight distortion can give a site a gradient or an asymmetry that the structure's symmetry forbids. Where it makes a site's atoms differ, the largest is given. Vzz runs from −2.65 to −2.05 at V2. An NQR line leaves out the hyperfine field of that order, which would split it.", "Where the asymmetry is near 1, Vzz's sign and axis say little.", "The remaining notes are on the crystal's structure and ground state.", "The magnetic order is undecided, since most of the net moment is that of V spins, alone or in chains or layers, on which the other spins' couplings largely cancel, and no order was obtained that differs only in that these alternate.", "In its magnetic order, a distortion strains the crystal by up to 0.9% and shifts atoms by up to 0.06 Å, which is averaged out in the structure that is given."]}, "run_times": {"this_property": ["r²SCAN single point with electric field gradients, 2 runs (8 atoms, spin-polarised): 2.5 min (1,458 k-points) and 4.9 min (3,072 k-points) on 16 vCPUs (AMD EPYC).", "r²SCAN single point (8 atoms, 700 k-points, spin-polarised): 83 s on 16 vCPUs (AMD EPYC).", "Together these used 2.3 vCPU-hours."]}}